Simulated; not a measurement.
{"property": "formation energy of a set of charged defects, by several methods", "host": "BaS", "host_structure": "rock-salt", "defect": "Schottky pair", "definition": "The energy to make a vacancy of Ba and one of S, whose ions go to extend the crystal, with the defects far apart and fully charged.", "in_every_method": "The structures are r²SCAN's, in fixed supercells on the host's r²SCAN lattice, and the other methods' values are at those. A method shares the doubts of those that it builds on. There is no zero-point, thermal or spin–orbit term, and the two functionals have no added dispersion term. The supercells have no spin polarisation.", "check_against_measurements": "The measured energies were of five alkali halides and three fluorite-type fluorides, and are themselves unsure by 0.1 to 0.3 eV. None was of doubly charged defects, for which the error from the cell's size is likely to be several times as large.", "methods": [{"method": "r²SCAN", "program": "dft", "how": "Plane-wave PAW DFT at 520 eV, in 216 sites. The structures were relaxed with Γ alone, and the value is from single points with one mean-value k-point. It includes 0.65 eV for the periodic images, as point charges in r²SCAN's static permittivity of 13.1.", "known_error": "It missed 8 measured pair energies of halides by 0.20 eV on average (at worst 0.31 too low).", "formation_energy_eV": 4.74}, {"method": "HSE06", "program": "dft", "how": "r²SCAN's value, plus the change from r²SCAN to HSE06 in self-consistent single points, in 64 sites at 520 eV with one mean-value k-point.", "known_error": "It missed 8 measured pair energies of halides by 0.32 eV on average (at worst 0.52 too low).", "formation_energy_eV": 4.49}, {"method": "RPA+ on r²SCAN's orbitals", "program": "dft", "how": "r²SCAN's value, plus the change from r²SCAN to exact exchange with random-phase correlation and a local short-range correction, evaluated once on r²SCAN's orbitals. That is for the whole cell of 64 sites at 500 eV, without the cores' correlation, at the one k-point (½, ½, 0).", "known_error": "It missed 8 measured pair energies of halides by 0.12 eV on average (at worst 0.31 too high).", "formation_energy_eV": 5.15, "each_run_with_its_scf": ["21.2 minutes on 32 vCPUs, with 20 GiB", "17.9 minutes on 32 vCPUs, with 19 GiB", "21.2 minutes on 32 vCPUs, with 19 GiB"]}, {"method": "RPA+ on HSE06's orbitals", "program": "dft", "how": "HSE06's value, plus the change from HSE06 to exact exchange with random-phase correlation and a local short-range correction, evaluated once on HSE06's orbitals. That is for the whole cell of 64 sites at 500 eV, without the cores' correlation, at the one k-point (½, ½, 0).", "known_error": "It missed 8 measured pair energies of halides by 0.12 eV on average (at worst 0.31 too high).", "formation_energy_eV": 5.13, "each_run_with_its_scf": ["22.6 minutes on 32 vCPUs, with 26 GiB", "15.6 minutes on 32 vCPUs, with 26 GiB", "27.9 minutes on 32 vCPUs, with 26 GiB"]}, {"method": "CCSD(T) embedded in RPA+", "program": "dft", "how": "The value in RPA+ on HSE06's orbitals, plus the change when coupled cluster with singles, doubles and perturbative triples replaces it for 56 electrons on and around 1 Ba and 6 S, and in turn for 56 electrons on and around 1 S and 6 Ba in the perfect crystal, and for the same region with its defect, in the same cell and at the same k-point. It keeps about 8 to 11 virtual natural orbitals for each occupied one, with an MP2 correction for more. The rest of the crystal stays in RPA+. The change for the ions that go to extend the crystal is from its whole cubic cell at (½, ½, ½).", "known_error": "It missed 8 measured pair energies of halides by 0.26 eV on average (at worst 0.57 too low). That is further than RPA+ or r²SCAN, partly from its few virtual orbitals: 18 for each occupied one raised NaCl's by 0.27 eV, though 20 hardly moved LiF's.", "doubts": [], "formation_energy_eV": 4.83, "each_run_with_its_scf_and_rpa": ["55.9 minutes on 32 vCPUs, with 42 GiB", "53.3 minutes on 32 vCPUs, with 39 GiB", "68.5 minutes on 32 vCPUs, with 42 GiB", "55.7 minutes on 32 vCPUs, with 40 GiB", "0.2 minutes on 32 vCPUs, with 5 GiB", "9.1 minutes on 32 vCPUs, with 40 GiB"]}], "warnings_in_those_runs": {"correlation_precision": "With these settings, the correlated method runs partly below double precision."}, "structures": {"about": "r²SCAN's places in the smaller cell, in Å, of the atoms near the change, in the perfect crystal and then with each defect. A star marks CCSD(T)'s region.", "unit_cell_ang": [[6.427, 0.0, 0.0], [0.0, 6.427, 0.0], [0.0, 0.0, 6.427]], "supercell_ang": [[12.854, 0.0, 0.0], [0.0, 12.854, 0.0], [0.0, 0.0, 12.854]], "atoms": [["Ba* 0.00 0.00 0.00 → absent", "S* 3.21 0.00 0.00 → 3.37 0.00 0.00", "S* 0.00 0.00 3.21 → 0.00 0.00 3.37", "S* 0.00 3.21 0.00 → 0.00 3.37 0.00", "S* 0.00 0.00 -3.21 → 0.00 0.00 -3.37", "S* 0.00 -3.21 0.00 → 0.00 -3.37 0.00", "S* -3.21 0.00 0.00 → -3.37 0.00 0.00"], ["S* 0.00 0.00 0.00 → absent", "Ba* -3.21 0.00 0.00 → -3.43 0.00 0.00", "Ba* 0.00 0.00 3.21 → 0.00 0.00 3.43", "Ba* 0.00 3.21 0.00 → 0.00 3.43 0.00", "Ba* 0.00 0.00 -3.21 → 0.00 0.00 -3.43", "Ba* 0.00 -3.21 0.00 → 0.00 -3.43 0.00", "Ba* 3.21 0.00 0.00 → 3.43 0.00 0.00"]]}, "run_times": ["r²SCAN relaxation of the crystal, in the DFT code (8 atoms): 14 s on 16 vCPUs (AMD EPYC).", "r²SCAN relaxation, in the DFT code, 4 runs (63 to 215 atoms): 19 to 113 s each on 16 vCPUs (AMD EPYC).", "r²SCAN single point, in the DFT code, 6 runs (63 to 216 atoms): 12 to 120 s each on 16 vCPUs (AMD EPYC).", "HSE06 single point, in the DFT code, 3 runs (63 to 64 atoms): 55 to 71 s each on 16 vCPUs (AMD EPYC).", "RPA+ single point on r²SCAN's orbitals, in the DFT code, 3 runs (63 to 64 atoms): 1,075 to 1,274 s each on 32 vCPUs (AMD EPYC).", "RPA+ single point on HSE06's orbitals, in the DFT code, 4 runs (8 to 64 atoms): 16 to 1,673 s each on 32 vCPUs (AMD EPYC).", "CCSD(T) within RPA+ single point on HSE06's orbitals, in the DFT code, 5 runs (8 to 64 atoms): 548 to 4,114 s each on 32 vCPUs (AMD EPYC)."]}